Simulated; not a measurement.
{"formula": "Sr2PdAs2", "space_group": "C2/m", "property": "band gap", "method": {"name": "HSE06, without phonons or spin–orbit coupling", "program": "dft", "known_error": "In our tests HSE06 closed several narrow gaps, of up to 0.3 eV, and an optical one of 0.75 eV. A zero can also be false where the real crystal has a lower symmetry."}, "values": {"band_gap_eV": 0.0}, "structure": {"cell": {"a": 11.542, "b": 4.215, "c": 11.222, "beta": 111.1}, "sites": [["Sr", "4i", 0.0846, 0, 0.4013], ["Sr", "4i", 0.3037, 0, 0.8575], ["Pd", "4i", 0.4247, 0, 0.1825], ["As", "4i", 0.0419, 0, 0.9125], ["As", "4i", 0.3409, 0, 0.3582]], "relaxed_in": "r²SCAN+rVV10", "starting_structure": "a calculated one from the Alexandria database"}, "ground_state": {"method": "r²SCAN+rVV10", "program": "dft", "energy_above_hull_meV_per_atom": 45, "band_gap_eV": 0.0, "magnetic_order": "none"}, "run_times": {"this_property": ["HSE06 single point with band energies (10 atoms, 100 k-points, bands at 9 k-points): 47 s on 16 vCPUs (AMD EPYC)."]}}